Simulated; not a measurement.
{"formula": "Ni5In3Sn2", "space_group": "Cmcm", "property": "optical response and colour of a metal", "method": {"name": "r²SCAN", "program": "dft", "known_error": "In our tests on 21 metals, its reflectance near 633 nm missed the measured one by 4 percentage points in the median, but by 19 to 28 in copper, TiN and AuAl₂, and in an earlier test by 38 in VN."}, "notes": ["The spectrum is that of independent particles, without local fields or spin–orbit coupling. The free electrons' damping isn't calculated, but taken as 0.1 eV. The transitions between bands are smeared by 0.1 eV, and their lifetimes, which would smooth peaks and dips, are left out.", "A reflectance is a flat surface's at normal incidence, and the colour is that of its mirror reflection in daylight. They and ε are means over polarisations. The film is free-standing and has that mean ε, and the sunlight is AM1.5G. The sphere is far smaller than the wavelength, and a value for a range is a mean over photon energy. The dip is the lowest clear local minimum from 390 to 750 nm, and its place is only rough.", "The lowest plasmon is taken as the first energy at which ε₁ rises through zero with an ε₂ under 2, or under 5 if that zero is sharp. The strongest peak of energy loss can lie far higher. Over 8 eV ε₁ often grazes zero, so the plasmon can be many eV wide, and another zero could have counted. Its energy hasn't been tested against measurement."], "structure": {"cell": {"a": 4.2, "b": 12.696, "c": 11.949}, "sites": [["Ni", "4c", 0, 0.3381, 0.25], ["Ni", "8f", 0, 0.1564, 0.1372], ["Ni", "8f", 0, 0.4781, 0.6375], ["In", "4a", 0, 0, 0], ["In", "8f", 0, 0.3322, 0.0256], ["Sn", "4c", 0, 0.7086, 0.25], ["Sn", "4c", 0, 0.9642, 0.25]], "relaxed_in": "r²SCAN", "starting_structure": "a guess, made by putting other elements into another crystal's structure, and relaxing or resizing it with learned potentials"}, "values": {"unscreened_plasma_energy_of_free_electrons_eV": 4.44, "least_unscreened_plasma_energy_over_polarisations_eV": 3.43, "polarisation_of_plasmon_and_onset": "along a", "lowest_plasmon_eV": 13.58, "interband_onset_eV": null, "reflectance_percent": {"450 nm": 43, "550 nm": 44, "633 nm": 48, "650 nm": 48}, "permittivity_at_633_nm": {"ε1": 1.6, "ε2": 15}, "dip_in_reflectance": {"wavelength_nm": 410, "reflectance_percent": 42}, "interband_ε2": {"0.5 eV": 46, "0.75 eV": 37, "1 eV": 27, "1.25 eV": 19, "1.5 eV": 15, "2 eV": 15, "3 eV": 13, "5 eV": 11}, "colour_CIELAB": {"L*": 73, "a*": 3, "b*": 2, "C*": 3}, "sunlight_absorbed_by_an_opaque_piece_percent": 45, "daylight_through_a_10_nm_film_percent": 32, "width_of_hyperbolic_range_eV": 0.0, "absorption_of_a_small_sphere_in_water_um2_per_um3": {"400 to 700 nm": 15, "700 to 1350 nm": 7.1}, "mean_interband_ε2_from_800_to_2500_nm": 27}, "ground_state": {"method": "r²SCAN", "program": "dft", "energy_above_hull_meV_per_atom": 39, "magnetic_order": "none"}, "notes_on_the_results": {"notes": ["The free electrons' plasma energy is 4.44 eV (5.7 along a, 3.8 along b and 3.4 along c). The plasmon is given for light polarised along a, where the crystal conducts best. That polarisation's ε₁ first rises through zero at 1.95 eV, but with an ε₂ of 13 that is too damped to count as a plasmon. The lowest zero that is sharp, or has little loss, is the plasmon at 13.58 eV.", "Up to 8 eV, the mean ε₂ of the transitions between bands has a local peak of 15 at 3.8 eV. For light polarised along a, the ε₂ of the transitions between bands is already over 1 at 0.3 eV, the lowest energy that is looked at, so no onset is given. A clear window, in which it stays under 1 just above the plasmon, is looked for only where the plasmon lies under 5 eV.", "At 633 nm, depending on the polarisation, it reflects 46% along a, 48% along b and 48% along c, a contrast of 2 points.", "The absorption of a small sphere of it in water has no strong, clear peak between 0.5 and 5 eV, but rises to 49 μm² per μm³ by 5 eV. The sphere's plasmon needs ε₁ near −3.5 and a small ε₂.", "From 1.16 eV to 1.95 eV, ε₁ is negative for one polarisation and positive for another, and that is the widest of several such stretches. But to count as hyperbolic it has to be larger in size than ε₂ in both, and no such range is 0.05 eV wide. Within that stretch it comes nearest at 1.54 eV, where ε is −6.0 + 14i along a, 6.3 + 16i along b and −5.6 + 17i along c."]}, "run_times": {"this_property": ["r²SCAN single point with independent-particle optics (20 atoms, 192 k-points, 307 bands, k·p interpolation between the k-points): 78 s on 16 vCPUs (AMD EPYC)."]}}